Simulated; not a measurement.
{"formula": "Y2SiO4Se", "space_group": "Pbcm", "property": "Seebeck coefficient against doping and temperature", "of": {"carriers": "holes"}, "method": {"name": "Boltzmann equation at a constant relaxation time, on r²SCAN's bands with spin–orbit coupling", "program": "The DFT code and BoltzTraP2 26.3.1", "known_error": "In our only tests with gaps over 1 eV in r²SCAN, on three oxides and TiCoSb, whose gaps reach 2.2 eV, it fell short of all 14 measured coefficients, typically by a third. Our checks add no k-points between the lines that a note describes, so a value can occasionally be off by several times what they show, above all where many bands cross near an edge, as in a supercell."}, "notes": ["Each mass is that of one parabolic band with as many holes and the same conductivity or Seebeck coefficient.", "While one sign of carrier conducts, the coefficient depends on how the relaxation time changes with energy, and not on its length. The second set of values has scattering in proportion to the density of states, which in doped crystals missed measurements by more, nearly always falling short, and sometimes had the wrong sign.", "The highest power factor is sought among the dopings of 10¹⁷ to 10²¹ per cm³ that give the coefficient the carriers' own sign, and leave the Fermi level within 0.5 eV of the gap.", "Doping only moves the Fermi level in the static crystal's bands, which is crude at 10²¹ per cm³. Phonon drag and polarons are left out, and whether the crystal can be so doped or so heated isn't calculated.", "The remaining notes are on the crystal's structure and ground state.", "The gap in r²SCAN is typically 20 to 30% too narrow, by our tests."], "caution": "Some of these results are doubtful; see the notes after them.", "structure": {"cell": {"a": 6.01, "b": 6.942, "c": 10.796}, "sites": [["Y", "4c", 0.1082, 0.25, 0], ["Y", "4d", 0.3688, 0.5292, 0.25], ["Si", "4c", 0.6128, 0.25, 0], ["O", "8e", 0.2244, 0.5693, 0.0315], ["O", "8e", 0.4467, 0.2396, 0.6201], ["Se", "4d", 0.0751, 0.8738, 0.25]], "relaxed_in": "r²SCAN", "starting_structure": "a calculated one from the Open Quantum Materials Database"}, "values": {"net_doping_per_cm3": [1e+18, 1e+19, 1e+20, 1e+21], "seebeck_coefficient_microvolt_per_K": {"300 K": [670, 472, 276, 87], "600 K": [724, 525, 327, 123], "900 K": [746, 547, 348, 143]}, "seebeck_coefficient_with_scattering_by_density_of_states_microvolt_per_K": {"300 K": [654, 456, 264, 117], "600 K": [746, 548, 351, 156], "900 K": [777, 578, 380, 175]}, "seebeck_coefficient_by_axis_microvolt_per_K": {"a": {"300 K": [602, 403, 201, -29], "600 K": [634, 436, 235, 11], "900 K": [658, 460, 259, 51]}, "b": {"300 K": [672, 474, 277, 88], "600 K": [725, 526, 328, 123], "900 K": [746, 548, 349, 143]}, "c": {"300 K": [608, 410, 214, 39], "600 K": [671, 472, 274, 84], "900 K": [704, 505, 307, 112]}}, "conductivity_over_relaxation_time_1e18_per_ohm_m_s": {"300 K": [0.029, 0.29, 2.9, 28], "600 K": [0.028, 0.28, 2.8, 27], "900 K": [0.027, 0.27, 2.7, 27]}, "conductivity_over_relaxation_time_by_axis_1e18_per_ohm_m_s": {"a": {"300 K": [0.0014, 0.013, 0.12, 0.42], "600 K": [0.00069, 0.0068, 0.064, 0.29], "900 K": [0.00044, 0.0044, 0.041, 0.23]}, "b": {"300 K": [0.085, 0.85, 8.5, 84], "600 K": [0.084, 0.83, 8.3, 82], "900 K": [0.082, 0.82, 8.1, 80]}, "c": {"300 K": [0.00077, 0.0077, 0.07, 0.36], "600 K": [0.00047, 0.0046, 0.044, 0.31], "900 K": [0.00036, 0.0036, 0.035, 0.28]}}, "fermi_level_below_the_valence_band_top_eV": {"300 K": [-0.14, -0.08, -0.02, 0.08], "600 K": [-0.33, -0.21, -0.08, 0.07], "900 K": [-0.52, -0.34, -0.16, 0.06]}, "conductivity_mass_in_electron_masses": {"300 K": [0.97, 0.97, 0.97, 1.0], "600 K": [1.0, 1.0, 1.0, 1.0], "900 K": [1.0, 1.0, 1.0, 1.1]}, "seebeck_mass_in_electron_masses": {"300 K": [3.9, 3.9, 3.9, 3.1], "600 K": [3.0, 3.0, 2.9, 2.3], "900 K": [2.4, 2.4, 2.3, 1.9]}, "highest_power_factor_over_relaxation_time_1e10_W_per_m_K2_s": {"300 K": 30, "600 K": 48, "900 K": 59}, "doping_at_that_power_factor_per_cm3": {"300 K": 4e+20, "600 K": 5e+20, "900 K": 6e+20}, "seebeck_coefficient_at_that_power_factor_microvolt_per_K": {"300 K": 162, "600 K": 182, "900 K": 185}, "gap_of_these_bands_eV": 3.03}, "ground_state": {"method": "r²SCAN", "program": "dft", "energy_above_hull_meV_per_atom": 0, "magnetic_order": "none"}, "notes_on_the_results": {"notes": ["The bands have a gap of 3.03 eV, against a gap of 3.04 eV without spin–orbit coupling.", "Within 0.3 eV of their top, the valence bands have maxima at Γ (one valley) and at the zone-boundary point k = (0, 0, 0.5) (one valley, 0.03 eV lower). Here k is in the reciprocal axes of the conventional cell. Valleys with a barrier of under 15 meV between them count as one. Where two bands cross, the interpolation can make the crossing look like a valley.", "The sums count the calculated bands' states within 1.2 eV of the band edges, with BoltzTraP2's limit on the Fermi function's argument (fd._FD_XMAX) set to 60. For the second set, our script finds the mean squared velocity at each energy in bins of 0.005 meV, on up to eight randomly shifted k-meshes.", "BoltzTraP2 interpolated the bands from 333 k-points that symmetry leaves distinct, and misses further points near the edges by about 1 meV. The crystal's lattice planes lie up to 10.8 Å apart, so each k-point near a band edge was put on a line of 12 across the zone, at right angles to those planes. As a check, the sums were repeated with lines of half as many, and with a Fourier series that is smoother from one line to the next, each time with other random shifts. That changes the given tables of Seebeck coefficients and conductivities by 1% or less, with a coefficient's size taken as at least 86 μV/K and at most 500.", "The values without an axis are for grains of all orientations side by side. It can conduct under 5% as well along a and along c as it does at best, so the coefficient there is of little use."]}, "run_times": {"this_property": ["r²SCAN+SOC single point with band energies, 3 runs (32 atoms, 24 k-points): from 67 s (bands at 24 k-points) to 3.2 min (bands at 113 k-points) on 16 vCPUs (Intel Xeon), summing to 6.6 min.", "r²SCAN+SOC single point with band energies (32 atoms, 24 k-points, bands at 139 k-points): 2.0 min on 16 vCPUs (Intel Xeon).", "BoltzTraP2, band interpolation and Boltzmann transport, 3 runs (32 atoms, 19 bands): from 17 s (240 irreducible k-points) to 26 s (333 irreducible k-points) on 4 vCPUs (AMD EPYC), summing to 66 s.", "BoltzTraP2, band interpolation and search for valleys (32 atoms, 19 bands, 200 irreducible k-points): 4 s on 4 vCPUs (AMD EPYC).", "Together these used 2.4 vCPU-hours."]}}